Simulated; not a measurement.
{"film": "amorphous In–Ga–Zn oxide (In:Ga:Zn = 10:1:1)", "defect": "an oxygen vacancy", "method": "Plane-wave PAW DFT in VASP 6.6.1, with the potentials In_d, Ga_d_GW, Zn, O and H, at 450 eV, in a periodic amorphous cell of about 72 metal atoms, made self-consistent at the one k-point (¼, ¼, ¼). Each run begins with a rough one in PBEsol, which in a charged cell gives a BRMIX warning, as it starts from neutral atoms. Every run is a single point at a structure that r²SCAN relaxed in our DFT code, in a cell that a learned potential had quenched. A defect's structure is a minimum from a search about one site. It needn't be the lowest there, nor its charge the stable one. The cell has one defect for about 100 O, and a uniform background cancels any charge. Its O are matched to the perfect film's by the least movement, which also names any vacant site, and a distance from the defect is from the nearest of that site and its H. r²SCAN and LAK are meta-GGAs, and HSE06 is a screened hybrid. A shift is a core electron's binding energy, as XPS sees it, less its element's mean in the perfect cell. An initial-state shift has no hole, and is that of the depth of r²SCAN's 1s level, for the metals too. A shift with the hole comes from the cost in total energy of taking an electron from one atom's O 1s, In 3d, Ga 2p or Zn 2p shell and out of the cell, while the valence electrons relax, without spin, and the atoms and the other core electrons are held. That cost less the 1s level's depth is set against its mean over eight O, or two atoms of that metal, drawn at random from the perfect cell, and the difference is added to the initial-state shift. A defect's cell is aligned with the perfect one on the levels of the half of the atoms that lie furthest from the defect. The atoms described are any hydroxyl's O, the nearest metal to any H on metal and, where electrons are trapped, the nearby metal or pair of metals whose spheres gain most s electrons in r²SCAN. Beside an H, those must also match the metals that hold the electrons in our DFT code. If that leaves no O or no metal, the most changed one is added, which is that within 4 Å whose 1s level the defect moves most, up or down. In, Ga and Zn count as bonded to O within 2.65, 2.35 and 2.5 Å, and to H within 2.45, 2.2 and 2.25, and H to O within 1.3.", "film's_making": "The film is modelled by 7 cubic, periodic and stoichiometric cells of 177 atoms, with no surface and no hydrogen of their own. A learned potential cooled each from a melt, at 30 K/ps from 1,900 to 700 K, at no pressure. Most compositions were cooled more slowly, but those like this one then tend to crystallise. 1 more of this film's cells was dropped for beginning to crystallise. r²SCAN relaxed the cells to zero pressure, though a cube keeps a shear stress of about 1 GPa, and aged them: it put a vacancy (neutral, and +2) or a proton at each O, or a hydride beside each metal atom, relaxed, undid that and relaxed again, and kept any form that was over 0.04 eV lower with no O–O or metal–metal bond. A wider search can still find lower ones. A sputtered or ALD film isn't made so, and its structure may differ.", "known_errors": "An initial-state shift can have the wrong sign beside a defect: in our first 450 or so defects, r²SCAN's hole added 0.4 to 1.0 eV at a hydroxyl, and took 0.3 to 1.0 eV from a metal with trapped electrons, 0.2 ± 0.1 from a hydride's metal and 0.1 ± 0.2 from an O beside a vacancy. Beside a charged defect that was alone, with no free carriers, the shifts would be roughly 0.2 eV higher for each positive charge and lower for each negative one, which can be 100% of them, and that isn't added. The few drawn atoms leave the zero of the shifts with a hole unsure by about 0.04 eV, or 8% of a shift of 0.5 eV. In five defects' cells, a cutoff of 600 eV or four k-points moved r²SCAN's shifts by at most 0.01 eV, or 2% of their mean size. Between gases, such shifts were within about 5% of those of PySCF with all electrons, though each metal had only two or three gases. No larger cell was tried, and no second code has repeated a film.", "lab_check": "Against hydroxyls' measured O 1s shifts in eight crystalline hydroxides and oxyhydroxides, r²SCAN's were 14% (0.16 eV) off on average, mostly too small, which passes our bar of 25%. LAK's and HSE06's were 12% off. In amorphous InGaZnO₄, ZnGa₂O₄ and ZnAl₂O₄, seven separations of O 1s from a metal's line, less the same in that metal's own oxide, were 92% (0.23 eV) off in r²SCAN, which misses that bar, though the sources themselves scatter by 0.1 to 0.3 eV. The shifts of metal–metal bonds in GaSe and InSe had the right sign and were 33% too small, but are too few for a test. No shift at a vacancy or a hydride was checked.", "series": "XPS shifts: oxygen vacancies in amorphous In–Ga–Zn oxide (In:Ga:Zn = 10:1:1)", "cell": {"name": "cell 5, site 95, from a later search", "atoms_with_no_defect": "In60 Ga6 Zn6 O105", "side_Å": 13.35, "film's_density_g/cm³": 6.57}, "charge": "+2", "metals_about_the_vacant_site_in_the_perfect_film": "In3", "atoms_within_4_Å_of_the_defect_or_described_below,_by_their_numbers_in_this_cell,_xyz_in_Å": "the vacant site: 0.00 0.00 0.00; In 7: 1.68 -0.63 -0.13; O 120: 1.48 1.41 0.33; O 168: 0.29 -2.17 0.48; In 9: -0.05 1.67 1.66; O 113: -2.18 -0.53 -0.96; O 146: -1.77 0.29 1.69; In 47: -1.75 -1.59 0.80; O 108: 0.40 0.91 -2.45; O 122: 1.10 0.28 2.80; O 88: -1.36 2.70 0.20; In 42: -2.90 1.25 -0.06; In 59: -1.47 -0.09 -2.95; In 6: 1.78 2.29 -1.55; O 172: 2.32 -1.85 -1.70; O 166: 3.21 0.71 -1.56; O 144: 3.17 -1.44 1.16", "atoms": [{"line": "O 1s of atom 120", "is": "the most changed O within 4 Å", "neighbours_(and_how_many_O_each_metal_has)": "In at 2.05 Å (6 O), In at 2.10 Å (5 O), In at 2.10 Å (5 O)", "from_the_defect_Å": 2.07, "in_the_perfect_film": "In at 2.05 Å (5 O), In at 2.10 Å (5 O), In at 2.11 Å (6 O)", "moved_from_there_Å": 1.3, "initial-state_shift_in_r²SCAN_eV": 0.5, "of_which_the_change_from_the_perfect_film_eV": 0.77, "shift_with_the_hole_eV": {"r²SCAN": 0.45, "LAK": 0.46, "HSE06": 0.49}}, {"line": "In 3d of atom 7", "is": "the most changed metal within 4 Å", "neighbours": "O at 2.09, 2.10, 2.14, 2.17 and 2.49 Å; nearest metal Zn at 3.22 Å", "from_the_defect_Å": 1.8, "in_the_perfect_film": "O at 1.97, 2.08, 2.09, 2.24 and 2.37 Å; nearest metal In at 3.15 Å", "moved_from_there_Å": 0.36, "initial-state_shift_in_r²SCAN_eV": 0.74, "of_which_the_change_from_the_perfect_film_eV": 0.56, "shift_with_the_hole_eV": {"r²SCAN": 0.62, "LAK": 0.67, "HSE06": 0.67}}], "other_atoms_within_4_Å": {"columns": "the atom (and its neighbours), its distance from the defect in Å, its initial-state shift in r²SCAN, and the change in that from the perfect film, in eV", "rows": ["O 168 (In2Ga) 2.24 0.51 0.49", "In 9 (6 O) 2.36 -0.06 0.38", "O 113 (In3, was In4) 2.44 0.17 -0.12", "O 146 (In4) 2.46 0.01 0.35", "In 47 (4 O, was 5 O) 2.50 0.24 0.26", "O 108 (In2Zn) 2.64 -0.27 0.22", "O 122 (In3) 3.02 0.06 0.00", "O 88 (In4) 3.03 0.22 0.22", "In 42 (5 O) 3.16 0.23 -0.01", "In 59 (6 O) 3.29 -0.16 -0.21", "In 6 (5 O) 3.30 0.25 0.17", "O 172 (In4) 3.43 0.53 -0.12", "O 166 (In3Zn) 3.64 0.07 -0.39", "O 144 (In3Zn) 3.67 0.29 -0.21"]}, "initial-state_shifts_in_r²SCAN_of_the_cell's_104_O": {"mean_change_from_the_perfect_film_of_the_10_within_4_Å_eV": 0.12, "greatest_eV": {"here": 0.75, "at_the_same_sites_in_the_perfect_film": 0.67}, "number_over_+0.8_eV": {"here": 0, "at_the_same_sites_in_the_perfect_film": 0}}, "rough_addition_to_the_shifts_beside_the_defect_if_it_were_alone,_with_no_background_or_free_carriers,_as_a_point_charge_in_the_film's_calculated_static_permittivity_eV": 0.34, "mean_seconds_for_one_hole_on_16_vCPUs,_with_the_last_two_starting_from_r²SCAN's_orbitals": {"the start in PBEsol": 242, "r²SCAN": 414, "LAK": 506, "HSE06": 2560}, "run_times": ["r²SCAN ground state, with core levels and field gradients, in VASP, 2 runs (176 to 177 atoms): 831 to 833 s each on 16 vCPUs (AMD EPYC).", "single points with a core hole in r²SCAN, then LAK, then HSE06, in VASP, 2 runs (176 atoms): 3,616 to 3,829 s each on 16 vCPUs (AMD EPYC, Intel Xeon).", "LAK ground state, with core levels and field gradients, in VASP (176 atoms): 1,269 s on 16 vCPUs (AMD EPYC).", "HSE06 ground state, with core levels and field gradients, in VASP (176 atoms): 3,336 s on 16 vCPUs (Intel Xeon)."]}